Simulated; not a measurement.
{"series": "H₂ splitting across the bonds of amorphous SiO₂ with one OH group to six Si", "what_changes": "the bond", "about": "These values are gathered from the members' own records, and the series may have further members that aren't given here. A pair of members is compared in the methods that have both. The methods disagree on it if two put it in opposite orders, each by more than any stated margin, and it's otherwise too close to tell if one is within that margin. Signs are counted likewise. A percentage is null where the mean size is within the margin. Agreement between methods doesn't show that they're right.", "quantities": [{"quantity": "the lowest top over the free gas, in eV", "methods_and_checks": ["Plane-wave PAW DFT in VASP 6.6.1, at Γ, in periodic amorphous cells with no surface, which a learned potential quenched or annealed and DFT relaxed. The learned potential PET-MAD searched the bonds, and r²SCAN+rVV10 repeated a few. The other methods are single points at its structures. A molecule H–Y splits across a bond M–X, to give M–Y and X–H. It reacts, with no second one to help it, and energies have no zero-point term. A top is a path's highest saddle, and its barrier counts from the lowest minimum found before it, inside the film. A lowest value is among the few bonds that DFT repeated, and a typical one is a mean over about three near the potential's median. Energies over the free gas include the strain of making room in a cell of fixed volume, which a surface would spare, and which can outweigh the bonds' own energies in a dense film or for a large molecule. At a metal, Y usually ends among several cations, of which M is only one and needn't be the nearest, so a film's different bonds can give much the same products. In a silicate X may have no second Si, so that the reaction there cuts no bridge between two Si. These reactions missed our thin check against measurements: the lowest energies of reaction were about 1.1 eV (530%) too low, the measured ones lay between our lowest and typical ones, and one of three orders was wrong. In small molecules all four functionals put such tops about 0.2 eV (15%) under CCSD(T)'s, so their agreement doesn't bound the error. A typical value is also unsure by about 0.2 eV (11 to 27%), from the choice of bonds. In films with a metal, a harder search moved values by up to 0.4 eV (about half their size), and a large molecule's typical ones by far more."], "members": [{"member": "Si–O", "r²SCAN+rVV10": 2.05, "r²SCAN": 2.12, "rev-vdW-DF2": 2.04, "PBE0-D3(BJ)": 1.99}, {"member": "Si–OH", "r²SCAN+rVV10": 2.19, "r²SCAN": 2.28, "rev-vdW-DF2": 2.1, "PBE0-D3(BJ)": 2.14}], "agreement": {"margin": 0.1, "all methods": {"on_each_member's_sign": {"agree": 2, "disagree": 0}, "on_each_pair's_order": {"agree": 0, "disagree": 0, "too_close_to_tell": 1}}, "r²SCAN against r²SCAN+rVV10": {"on_each_member's_sign": {"agree": 2, "disagree": 0}, "on_each_pair's_order": {"agree": 1, "disagree": 0}, "mean_difference": 0.08, "mean_absolute_difference_as_percent_of_the_mean_size": 3.8, "mean_absolute_difference_in_changes_between_members_as_percent_of_their_mean_size": 14.3}, "rev-vdW-DF2 against r²SCAN+rVV10": {"on_each_member's_sign": {"agree": 2, "disagree": 0}, "on_each_pair's_order": {"agree": 0, "disagree": 0, "too_close_to_tell": 1}, "mean_difference": -0.05, "mean_absolute_difference_as_percent_of_the_mean_size": 2.4, "mean_absolute_difference_in_changes_between_members_as_percent_of_their_mean_size": 57.1}, "PBE0-D3(BJ) against r²SCAN+rVV10": {"on_each_member's_sign": {"agree": 2, "disagree": 0}, "on_each_pair's_order": {"agree": 1, "disagree": 0}, "mean_difference": -0.055, "mean_absolute_difference_as_percent_of_the_mean_size": 2.6, "mean_absolute_difference_in_changes_between_members_as_percent_of_their_mean_size": 7.1}}}, {"quantity": "the barrier at the bond with the lowest top, in eV", "methods_and_checks": ["Plane-wave PAW DFT in VASP 6.6.1, at Γ, in periodic amorphous cells with no surface, which a learned potential quenched or annealed and DFT relaxed. The learned potential PET-MAD searched the bonds, and r²SCAN+rVV10 repeated a few. The other methods are single points at its structures. A molecule H–Y splits across a bond M–X, to give M–Y and X–H. It reacts, with no second one to help it, and energies have no zero-point term. A top is a path's highest saddle, and its barrier counts from the lowest minimum found before it, inside the film. A lowest value is among the few bonds that DFT repeated, and a typical one is a mean over about three near the potential's median. Energies over the free gas include the strain of making room in a cell of fixed volume, which a surface would spare, and which can outweigh the bonds' own energies in a dense film or for a large molecule. At a metal, Y usually ends among several cations, of which M is only one and needn't be the nearest, so a film's different bonds can give much the same products. In a silicate X may have no second Si, so that the reaction there cuts no bridge between two Si. These reactions missed our thin check against measurements: the lowest energies of reaction were about 1.1 eV (530%) too low, the measured ones lay between our lowest and typical ones, and one of three orders was wrong. In small molecules all four functionals put such tops about 0.2 eV (15%) under CCSD(T)'s, so their agreement doesn't bound the error. A typical value is also unsure by about 0.2 eV (11 to 27%), from the choice of bonds. In films with a metal, a harder search moved values by up to 0.4 eV (about half their size), and a large molecule's typical ones by far more."], "members": [{"member": "Si–O", "r²SCAN+rVV10": 2.16, "r²SCAN": 2.15, "rev-vdW-DF2": 2.16, "PBE0-D3(BJ)": 2.12}, {"member": "Si–OH", "r²SCAN+rVV10": 2.15, "r²SCAN": 2.16, "rev-vdW-DF2": 2.04, "PBE0-D3(BJ)": 2.14}], "agreement": {"margin": 0.1, "all methods": {"on_each_member's_sign": {"agree": 2, "disagree": 0}, "on_each_pair's_order": {"agree": 0, "disagree": 0, "too_close_to_tell": 1}}, "r²SCAN against r²SCAN+rVV10": {"on_each_member's_sign": {"agree": 2, "disagree": 0}, "on_each_pair's_order": {"agree": 0, "disagree": 0, "too_close_to_tell": 1}, "mean_difference": 0.0, "mean_absolute_difference_as_percent_of_the_mean_size": 0.5, "mean_absolute_difference_in_changes_between_members_as_percent_of_their_mean_size": null}, "rev-vdW-DF2 against r²SCAN+rVV10": {"on_each_member's_sign": {"agree": 2, "disagree": 0}, "on_each_pair's_order": {"agree": 0, "disagree": 0, "too_close_to_tell": 1}, "mean_difference": -0.055, "mean_absolute_difference_as_percent_of_the_mean_size": 2.6, "mean_absolute_difference_in_changes_between_members_as_percent_of_their_mean_size": null}, "PBE0-D3(BJ) against r²SCAN+rVV10": {"on_each_member's_sign": {"agree": 2, "disagree": 0}, "on_each_pair's_order": {"agree": 0, "disagree": 0, "too_close_to_tell": 1}, "mean_difference": -0.025, "mean_absolute_difference_as_percent_of_the_mean_size": 1.2, "mean_absolute_difference_in_changes_between_members_as_percent_of_their_mean_size": null}}}, {"quantity": "the lowest energy of reaction, in eV", "methods_and_checks": ["Plane-wave PAW DFT in VASP 6.6.1, at Γ, in periodic amorphous cells with no surface, which a learned potential quenched or annealed and DFT relaxed. The learned potential PET-MAD searched the bonds, and r²SCAN+rVV10 repeated a few. The other methods are single points at its structures. A molecule H–Y splits across a bond M–X, to give M–Y and X–H. It reacts, with no second one to help it, and energies have no zero-point term. A top is a path's highest saddle, and its barrier counts from the lowest minimum found before it, inside the film. A lowest value is among the few bonds that DFT repeated, and a typical one is a mean over about three near the potential's median. Energies over the free gas include the strain of making room in a cell of fixed volume, which a surface would spare, and which can outweigh the bonds' own energies in a dense film or for a large molecule. At a metal, Y usually ends among several cations, of which M is only one and needn't be the nearest, so a film's different bonds can give much the same products. In a silicate X may have no second Si, so that the reaction there cuts no bridge between two Si. These reactions missed our thin check against measurements: the lowest energies of reaction were about 1.1 eV (530%) too low, the measured ones lay between our lowest and typical ones, and one of three orders was wrong. In small molecules all four functionals put such tops about 0.2 eV (15%) under CCSD(T)'s, so their agreement doesn't bound the error. A typical value is also unsure by about 0.2 eV (11 to 27%), from the choice of bonds. In films with a metal, a harder search moved values by up to 0.4 eV (about half their size), and a large molecule's typical ones by far more."], "members": [{"member": "Si–O", "r²SCAN+rVV10": 0.58, "r²SCAN": 0.67, "rev-vdW-DF2": 0.54, "PBE0-D3(BJ)": 0.51}, {"member": "Si–OH", "r²SCAN+rVV10": 1.03, "r²SCAN": 0.93, "rev-vdW-DF2": 0.87, "PBE0-D3(BJ)": 0.84}], "agreement": {"margin": 0.1, "all methods": {"on_each_member's_sign": {"agree": 2, "disagree": 0}, "on_each_pair's_order": {"agree": 1, "disagree": 0}}, "r²SCAN against r²SCAN+rVV10": {"on_each_member's_sign": {"agree": 2, "disagree": 0}, "on_each_pair's_order": {"agree": 1, "disagree": 0}, "mean_difference": -0.005, "mean_absolute_difference_as_percent_of_the_mean_size": 11.8, "mean_absolute_difference_in_changes_between_members_as_percent_of_their_mean_size": 42.2}, "rev-vdW-DF2 against r²SCAN+rVV10": {"on_each_member's_sign": {"agree": 2, "disagree": 0}, "on_each_pair's_order": {"agree": 1, "disagree": 0}, "mean_difference": -0.1, "mean_absolute_difference_as_percent_of_the_mean_size": 12.4, "mean_absolute_difference_in_changes_between_members_as_percent_of_their_mean_size": 26.7}, "PBE0-D3(BJ) against r²SCAN+rVV10": {"on_each_member's_sign": {"agree": 2, "disagree": 0}, "on_each_pair's_order": {"agree": 1, "disagree": 0}, "mean_difference": -0.13, "mean_absolute_difference_as_percent_of_the_mean_size": 16.1, "mean_absolute_difference_in_changes_between_members_as_percent_of_their_mean_size": 26.7}}}, {"quantity": "a typical top over the free gas, in eV", "methods_and_checks": ["Plane-wave PAW DFT in VASP 6.6.1, at Γ, in periodic amorphous cells with no surface, which a learned potential quenched or annealed and DFT relaxed. The learned potential PET-MAD searched the bonds, and r²SCAN+rVV10 repeated a few. The other methods are single points at its structures. A molecule H–Y splits across a bond M–X, to give M–Y and X–H. It reacts, with no second one to help it, and energies have no zero-point term. A top is a path's highest saddle, and its barrier counts from the lowest minimum found before it, inside the film. A lowest value is among the few bonds that DFT repeated, and a typical one is a mean over about three near the potential's median. Energies over the free gas include the strain of making room in a cell of fixed volume, which a surface would spare, and which can outweigh the bonds' own energies in a dense film or for a large molecule. At a metal, Y usually ends among several cations, of which M is only one and needn't be the nearest, so a film's different bonds can give much the same products. In a silicate X may have no second Si, so that the reaction there cuts no bridge between two Si. These reactions missed our thin check against measurements: the lowest energies of reaction were about 1.1 eV (530%) too low, the measured ones lay between our lowest and typical ones, and one of three orders was wrong. In small molecules all four functionals put such tops about 0.2 eV (15%) under CCSD(T)'s, so their agreement doesn't bound the error. A typical value is also unsure by about 0.2 eV (11 to 27%), from the choice of bonds. In films with a metal, a harder search moved values by up to 0.4 eV (about half their size), and a large molecule's typical ones by far more."], "members": [{"member": "Si–O", "note": "It's over 3 bonds.", "r²SCAN+rVV10": 2.64, "r²SCAN": 2.73, "rev-vdW-DF2": 2.45, "PBE0-D3(BJ)": 2.58}, {"member": "Si–OH", "note": "It's over 3 bonds.", "r²SCAN+rVV10": 2.31, "r²SCAN": 2.41, "rev-vdW-DF2": 2.22, "PBE0-D3(BJ)": 2.27}], "agreement": {"margin": 0.1, "all methods": {"on_each_member's_sign": {"agree": 2, "disagree": 0}, "on_each_pair's_order": {"agree": 1, "disagree": 0}}, "r²SCAN against r²SCAN+rVV10": {"on_each_member's_sign": {"agree": 2, "disagree": 0}, "on_each_pair's_order": {"agree": 1, "disagree": 0}, "mean_difference": 0.095, "mean_absolute_difference_as_percent_of_the_mean_size": 3.8, "mean_absolute_difference_in_changes_between_members_as_percent_of_their_mean_size": 3.0}, "rev-vdW-DF2 against r²SCAN+rVV10": {"on_each_member's_sign": {"agree": 2, "disagree": 0}, "on_each_pair's_order": {"agree": 1, "disagree": 0}, "mean_difference": -0.14, "mean_absolute_difference_as_percent_of_the_mean_size": 5.7, "mean_absolute_difference_in_changes_between_members_as_percent_of_their_mean_size": 30.3}, "PBE0-D3(BJ) against r²SCAN+rVV10": {"on_each_member's_sign": {"agree": 2, "disagree": 0}, "on_each_pair's_order": {"agree": 1, "disagree": 0}, "mean_difference": -0.05, "mean_absolute_difference_as_percent_of_the_mean_size": 2.0, "mean_absolute_difference_in_changes_between_members_as_percent_of_their_mean_size": 6.1}}}, {"quantity": "a typical barrier, in eV", "methods_and_checks": ["Plane-wave PAW DFT in VASP 6.6.1, at Γ, in periodic amorphous cells with no surface, which a learned potential quenched or annealed and DFT relaxed. The learned potential PET-MAD searched the bonds, and r²SCAN+rVV10 repeated a few. The other methods are single points at its structures. A molecule H–Y splits across a bond M–X, to give M–Y and X–H. It reacts, with no second one to help it, and energies have no zero-point term. A top is a path's highest saddle, and its barrier counts from the lowest minimum found before it, inside the film. A lowest value is among the few bonds that DFT repeated, and a typical one is a mean over about three near the potential's median. Energies over the free gas include the strain of making room in a cell of fixed volume, which a surface would spare, and which can outweigh the bonds' own energies in a dense film or for a large molecule. At a metal, Y usually ends among several cations, of which M is only one and needn't be the nearest, so a film's different bonds can give much the same products. In a silicate X may have no second Si, so that the reaction there cuts no bridge between two Si. These reactions missed our thin check against measurements: the lowest energies of reaction were about 1.1 eV (530%) too low, the measured ones lay between our lowest and typical ones, and one of three orders was wrong. In small molecules all four functionals put such tops about 0.2 eV (15%) under CCSD(T)'s, so their agreement doesn't bound the error. A typical value is also unsure by about 0.2 eV (11 to 27%), from the choice of bonds. In films with a metal, a harder search moved values by up to 0.4 eV (about half their size), and a large molecule's typical ones by far more."], "members": [{"member": "Si–O", "note": "It's over 3 bonds.", "r²SCAN+rVV10": 2.53, "r²SCAN": 2.54, "rev-vdW-DF2": 2.35, "PBE0-D3(BJ)": 2.51}, {"member": "Si–OH", "note": "It's over 3 bonds.", "r²SCAN+rVV10": 2.29, "r²SCAN": 2.31, "rev-vdW-DF2": 2.19, "PBE0-D3(BJ)": 2.28}], "agreement": {"margin": 0.1, "all methods": {"on_each_member's_sign": {"agree": 2, "disagree": 0}, "on_each_pair's_order": {"agree": 1, "disagree": 0}}, "r²SCAN against r²SCAN+rVV10": {"on_each_member's_sign": {"agree": 2, "disagree": 0}, "on_each_pair's_order": {"agree": 1, "disagree": 0}, "mean_difference": 0.015, "mean_absolute_difference_as_percent_of_the_mean_size": 0.6, "mean_absolute_difference_in_changes_between_members_as_percent_of_their_mean_size": 4.2}, "rev-vdW-DF2 against r²SCAN+rVV10": {"on_each_member's_sign": {"agree": 2, "disagree": 0}, "on_each_pair's_order": {"agree": 1, "disagree": 0}, "mean_difference": -0.14, "mean_absolute_difference_as_percent_of_the_mean_size": 5.8, "mean_absolute_difference_in_changes_between_members_as_percent_of_their_mean_size": 33.3}, "PBE0-D3(BJ) against r²SCAN+rVV10": {"on_each_member's_sign": {"agree": 2, "disagree": 0}, "on_each_pair's_order": {"agree": 1, "disagree": 0}, "mean_difference": -0.015, "mean_absolute_difference_as_percent_of_the_mean_size": 0.6, "mean_absolute_difference_in_changes_between_members_as_percent_of_their_mean_size": 4.2}}}, {"quantity": "a typical energy of reaction, in eV", "methods_and_checks": ["Plane-wave PAW DFT in VASP 6.6.1, at Γ, in periodic amorphous cells with no surface, which a learned potential quenched or annealed and DFT relaxed. The learned potential PET-MAD searched the bonds, and r²SCAN+rVV10 repeated a few. The other methods are single points at its structures. A molecule H–Y splits across a bond M–X, to give M–Y and X–H. It reacts, with no second one to help it, and energies have no zero-point term. A top is a path's highest saddle, and its barrier counts from the lowest minimum found before it, inside the film. A lowest value is among the few bonds that DFT repeated, and a typical one is a mean over about three near the potential's median. Energies over the free gas include the strain of making room in a cell of fixed volume, which a surface would spare, and which can outweigh the bonds' own energies in a dense film or for a large molecule. At a metal, Y usually ends among several cations, of which M is only one and needn't be the nearest, so a film's different bonds can give much the same products. In a silicate X may have no second Si, so that the reaction there cuts no bridge between two Si. These reactions missed our thin check against measurements: the lowest energies of reaction were about 1.1 eV (530%) too low, the measured ones lay between our lowest and typical ones, and one of three orders was wrong. In small molecules all four functionals put such tops about 0.2 eV (15%) under CCSD(T)'s, so their agreement doesn't bound the error. A typical value is also unsure by about 0.2 eV (11 to 27%), from the choice of bonds. In films with a metal, a harder search moved values by up to 0.4 eV (about half their size), and a large molecule's typical ones by far more."], "members": [{"member": "Si–O", "note": "It's over 3 bonds.", "r²SCAN+rVV10": 1.38, "r²SCAN": 1.47, "rev-vdW-DF2": 1.2, "PBE0-D3(BJ)": 1.28}, {"member": "Si–OH", "note": "It's over 3 bonds.", "r²SCAN+rVV10": 1.22, "r²SCAN": 1.12, "rev-vdW-DF2": 1.1, "PBE0-D3(BJ)": 1.04}], "agreement": {"margin": 0.1, "all methods": {"on_each_member's_sign": {"agree": 2, "disagree": 0}, "on_each_pair's_order": {"agree": 0, "disagree": 0, "too_close_to_tell": 1}}, "r²SCAN against r²SCAN+rVV10": {"on_each_member's_sign": {"agree": 2, "disagree": 0}, "on_each_pair's_order": {"agree": 1, "disagree": 0}, "mean_difference": -0.005, "mean_absolute_difference_as_percent_of_the_mean_size": 7.3, "mean_absolute_difference_in_changes_between_members_as_percent_of_their_mean_size": 118.8}, "rev-vdW-DF2 against r²SCAN+rVV10": {"on_each_member's_sign": {"agree": 2, "disagree": 0}, "on_each_pair's_order": {"agree": 0, "disagree": 0, "too_close_to_tell": 1}, "mean_difference": -0.15, "mean_absolute_difference_as_percent_of_the_mean_size": 11.5, "mean_absolute_difference_in_changes_between_members_as_percent_of_their_mean_size": 37.5}, "PBE0-D3(BJ) against r²SCAN+rVV10": {"on_each_member's_sign": {"agree": 2, "disagree": 0}, "on_each_pair's_order": {"agree": 1, "disagree": 0}, "mean_difference": -0.14, "mean_absolute_difference_as_percent_of_the_mean_size": 10.8, "mean_absolute_difference_in_changes_between_members_as_percent_of_their_mean_size": 50.0}}}]}